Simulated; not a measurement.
{"formula": "NaNi2CoO6", "space_group": "C2/m", "property": "electric field gradients and quadrupole couplings", "method": {"name": "r²SCAN+U (U = 2.4 eV on Ni and 2.3 eV on Co)", "program": "our DFT code", "known_error": "In our tests on 74 crystals, none a known magnet or with a U, 83 quadrupole couplings lay typically 10% from the measured ones, but small ones can be far off, and in four salts with nearly degenerate d orbitals Fe's Mössbauer splittings were mostly 1.6 to 3 times too large."}, "notes": ["The gradients are for atoms at rest. Vzz is the tensor's principal value of largest size. A coupling is the size of eQVzz/h, for the isotope's tabulated quadrupole moment Q (Stone, IAEA, INDC(NDS)-0833, 2021). A site's number counts its element's sites in the structure's order.", "The gradient at Ni is less sure than the known error says. In our repeats of gradients over 0.3 × 10²¹ V/m² that passed our other checks, our DFT code's and VASP's sizes differed by over a quarter at 17 of 48 sites of Ni and 12 of 44 of Ir, against 4% of all others.", "The remaining notes are on the crystal's structure and ground state.", "In a compound of low-spin Fe, Co or Ni without moments, the gap in r²SCAN+U can be too wide as well as too narrow."], "values": {"sites": {"Na": {"Vzz_1e21_V_per_m2": -0.84, "asymmetry": 0.08, "Vzz_axis": "at 33° to its shortest bond (to O)", "isotope": "23Na", "quadrupole_coupling_size_MHz": 2.12, "highest_NQR_line_MHz": 1.06}, "Ni": {"Vzz_1e21_V_per_m2": -1.07, "asymmetry": 0.45, "isotope": "61Ni", "quadrupole_coupling_size_MHz": 4.2, "highest_NQR_line_MHz": 2.17}, "Co": {"Vzz_1e21_V_per_m2": 1.99, "asymmetry": 0.47, "isotope": "59Co", "quadrupole_coupling_size_MHz": 20.2, "highest_NQR_line_MHz": 4.23}, "O1": {"Vzz_1e21_V_per_m2": -5.85, "asymmetry": 0.48, "isotope": "17O", "quadrupole_coupling_size_MHz": 3.62, "highest_NQR_line_MHz": 1.04}, "O2": {"Vzz_1e21_V_per_m2": -5.81, "asymmetry": 0.43, "isotope": "17O", "quadrupole_coupling_size_MHz": 3.6, "highest_NQR_line_MHz": 1.04}}}, "structure": {"cell": {"a": 4.811, "b": 8.325, "c": 5.833, "beta": 106.15}, "sites": [["Na", "2a", 0, 0, 0], ["Ni", "4h", 0, 0.1673, 0.5], ["Co", "2d", 0, 0.5, 0.5], ["O", "4i", 0.2182, 0, 0.6726], ["O", "8j", 0.2282, 0.3321, 0.6729]], "relaxed_in": "r²SCAN+U (U = 2.4 eV on Ni and 2.3 eV on Co)", "starting_structure": "a calculated one, made by putting other elements into a structure from the Materials Project or the Crystallography Open Database and relaxing it with the learned potential PET-OMat"}, "ground_state": {"method": "r²SCAN+U", "program": "our DFT code", "energy_above_hull_meV_per_atom": 0, "magnetic_order": "none"}, "run_times": {"this_property": ["Our DFT code, r²SCAN+U single point with electric field gradients (10 atoms, 360 k-points): 41 s on 4 vCPUs (Intel Xeon)."]}}